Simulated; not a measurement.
{"formula": "BaYSi4N7", "space_group": "P6_3mc", "property": "band gap", "method": {"name": "HSE06, without phonons or spin–orbit coupling, but for the values that name the coupling", "program": "dft"}, "values": {"band_gap_eV": 4.2, "gap_type": "indirect", "valence_top_at": "M", "conduction_bottom_at": "Γ", "least_direct_gap_eV": 4.37, "least_direct_gap_at": "Γ", "band_gap_with_spin_orbit_eV": 4.2}, "structure": {"cell": {"a": 6.058, "c": 9.87}, "sites": [["Ba", "2b", "1/3", "2/3", 0], ["Y", "2b", "1/3", "2/3", 0.3733], ["Si", "2a", 0, 0, 0.4516], ["Si", "6c", 0.1742, 0.8258, 0.6832], ["N", "2a", 0, 0, 0.2605], ["N", "6c", 0.1524, 0.8476, 0.5113], ["N", "6c", 0.4874, 0.5126, 0.7355]], "relaxed_in": "r²SCAN", "starting_structure": "a calculated one from the Materials Project"}, "measured": ["The measured optical gap is 4.9 eV, for creating an exciton, at an unstated temperature, by diffuse reflectance, taken here to be of the form with space group P6_3mc (assessed by ten Kate et al., Journal of Materials Chemistry C, 2017).", "A measured optical gap includes the effect of vibrations, which usually narrow it, by as much as 1 eV in the widest gaps. The exciton's binding lowers it too, and only some calculations include that. It can lie above a calculated one where the gap is indirect or forbidden, or where it is read from a Tauc plot, which depends on the kind of transition that is assumed."], "ground_state": {"method": "r²SCAN", "program": "dft", "energy_above_hull_meV_per_atom": 0, "band_gap_eV": 3.45, "magnetic_order": "none"}, "notes_on_the_results": {"notes": ["Spin–orbit coupling doesn't change the gap in r²SCAN on this structure, and so is taken not to change HSE06's."], "on_the_method": {"known_error": "In our tests on crystals other than halides to which it gave 4 to 6 eV, HSE06 missed 14 measured band gaps by 0.4 eV on average, nearly always too narrow, and 28 edges of absorption by as much, either way."}}, "run_times": {"this_property": ["HSE06 single point with band energies (26 atoms, 18 k-points, bands at 2 k-points): 22 s on 16 vCPUs (AMD EPYC).", "r²SCAN+SOC single point with band energies (26 atoms, 48 k-points, with a search for the band edges over many further k-points): 43 s on 16 vCPUs (AMD EPYC).", "Together these used 17 vCPU-minutes.", "Of these, the runs added for a study of the band edges with spin–orbit coupling (methods run: r²SCAN+SOC) used 11 vCPU-minutes.", "A calculation may also rest on runs that weren't added for it."]}}